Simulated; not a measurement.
{"step": "Al(CH3)* + H* → Al* + CH4*", "face": "Al₃Sc(111)", "about": "Part of a network of reactions for the thermal atomic layer deposition of Al3Sc on itself. The slab was cut from the crystal at rev-vdW-DF2's lattice (a = 4.094 Å), and is 7.3 Å thick, with its lowest 50% of atoms held and Al and Sc outermost. In rev-vdW-DF2 it had the lowest surface energy of 9 endings of 5 low-index faces that aren't polar, each in its smallest cell, at chemical potentials midway between those of the film's equilibria with its two neighbouring solids. In rev-vdW-DF2's tests of this slab with Cl, CO and an adatom, a finer k-mesh than the energies' moved an energy of adsorption by up to 0.03 eV (2.3%), a wider cell (where the site was the same) by 0.04 eV (2.8%), and more held layers by 0.11 eV (7.6%), where the percentages are of those energies' mean size.", "method": "Plane-wave PAW DFT in our DFT code. rev-vdW-DF2 made the structures and vibrations, from starts that learned potentials proposed, and r²SCAN+rVV10, optB88-vdW and RPBE are single points on those structures. optB88-vdW is close kin to rev-vdW-DF2, so their agreement shows little, and RPBE has no dispersion, so it binds large fragments too weakly. A star marks what is adsorbed. Each fragment is alone in its cell on a clean face, where a film that grows is crowded and rough. Energies are electronic, with no zero-point energy unless they say so. The slab is Al48Sc16, with its lowest 32 atoms held, in a cell of 1.16 nm² by 27.5 Å, with a dipole correction. Its k-mesh is 2×2 shifted for structures and 3×3 shifted for energies, which are extrapolated from a Gaussian smearing of 0.2 eV. Each energy had a search for lower electronic states. rev-vdW-DF2's also tested for a magnet, and the other methods have spin only where it found one. Wavenumbers are with the slab held still, so by the reduced mass the stretch of a bond to one of its atoms is too low, by up to about half where that atom is much the lighter. Reactants and products are each at their lowest found, and apart, from runs that aren't among those timed here. Atoms count as bonded within 1.22 times the sum of their covalent radii plus 0.1 Å, and hollows of different stacking aren't told apart.", "search": "The learned potential PET-MAD began 18 scans and 40 guesses with the bonds half made, and refined the lowest, which it also tried at 24 other places. Another learned potential climbed from 32 copies of the lowest tops. DFT tried 3 of the lowest paths, and a lower one may exist. Moves between sites and conformers are taken to be faster than the step. One calculator jumped between all these structures, which is the likely cause of any warning on its trajectory's energy.", "known_errors": ["Against 15 barriers of small molecules on Ru, Rh, Ir and NiAl, derived from measurements (three are those of functionals that match molecular beams, one of them RPBE), the mean absolute error was 0.41 eV (46% of the mean size) in rev-vdW-DF2, 0.50 (55%) in r²SCAN+rVV10, 0.35 (39%) in optB88-vdW and 0.16 (18%) in RPBE. On average rev-vdW-DF2 put the 7 from the gas 0.56 eV (77%) too low, the 5 splittings on the surface 0.29 eV (31%) too low and the 3 recombinations 0.28 eV (22%) too high. In rev-vdW-DF2, 29 differences between them of over 0.2 eV (0.87 on average) were 58% off, and 86% had the right sign. So rev-vdW-DF2 missed our pass mark (0.2 eV and 25%, with differences under 50% off and 85% right in sign). RPBE met it. Trends between faces are barely tested. No measured case had a halogen, a precursor or a large ligand, or was on Mo or a silicide.", "In all 26 whole reactions that were checked against tabulated enthalpies (of metal halides, carbonyls and RuO₄), all four methods put the way from the gaseous precursor to the film too far uphill, by a mean 1.6 to 1.9 eV a molecule (47% to 57% of the mean size). Their spread doesn't show this error, and how it's shared among the steps is unknown.", "A random 162 steps were searched again on PET-MAD alone, about three times as hard and from another seed. In rev-vdW-DF2 its top was over 0.1 eV lower (about 14% of a typical barrier) in 24, and that much higher in 11. Only 10 of the lower ones were converged saddles that lead to the products, and those were at most 0.5 eV lower.", "As a test of the program alone, VASP made r²SCAN+rVV10 single points on the same structures for 1099 steps of smaller fragments without spin. Its barriers differed from our DFT code's by a mean 0.004 eV (0.6% of their mean size), and by at most 0.03."], "outcome": "The top is a saddle that was converged on DFT's forces, with a negative curvature along its mode. DFT relaxations from its two sides gave the structures before and after it. Those could stop at 0.05 eV/Å, so either may be a shelf and no true minimum.", "top_above_the_reactants_eV": {"rev-vdW-DF2": 2.08, "r²SCAN+rVV10": 2.12, "optB88-vdW": 2.15, "RPBE": 2.08, "range": "0.07 eV, 3% of their mean size (0.07 eV without RPBE)"}, "reaction_energy_eV": {"rev-vdW-DF2": 0.23, "r²SCAN+rVV10": 0.31, "optB88-vdW": 0.24, "RPBE": 0.21, "range": "0.10 eV, 40% of their mean size (0.08 eV without RPBE)", "signs": "agree"}, "rates": {"about": "By transition-state theory, at kT/h over the highest in free energy of the top and the two sides, with no tunnelling, diffusion or count of equivalent paths. Where two fragments meet, a constant is per site, and is to be multiplied by both coverages. The adsorbate's atoms vibrate harmonically on a rigid slab, with imaginary modes and those under 50 cm⁻¹ raised to that, which understates the entropy of what is loosely bound.", "°C": [200, 300, 400], "forward": {"rev-vdW-DF2_zero_point_change_to_the_top_eV": -0.05, "rev-vdW-DF2_prefactor_over_the_top_at_300_°C_per_s": "9.7e+12", "log10_rate_constant_per_s": {"rev-vdW-DF2": [-8.7, -4.9, -2.2], "r²SCAN+rVV10": [-9.2, -5.3, -2.5], "optB88-vdW": [-9.5, -5.5, -2.7], "RPBE": [-8.7, -4.9, -2.2], "range": [0.8, 0.6, 0.5], "range_without_RPBE": [0.8, 0.6, 0.5]}}, "backward": {"rev-vdW-DF2_zero_point_change_to_the_top_eV": -0.15, "rev-vdW-DF2_prefactor_over_the_top_at_300_°C_per_s": "5.5e+11", "log10_rate_constant_per_s": {"rev-vdW-DF2": [-6.4, -3.2, -1.0], "r²SCAN+rVV10": [-5.9, -2.8, -0.6], "optB88-vdW": [-6.9, -3.7, -1.4], "RPBE": [-6.5, -3.3, -1.1], "range": [1.0, 0.9, 0.8], "range_without_RPBE": [1.0, 0.9, 0.8]}}}, "in_rev-vdW-DF2": {"apart": {"Al(CH3)*": "Al to 3 Al", "H*": "H to 2 Al and 1 Sc", "Al*": "Al to 3 Al", "CH4*": "no bond to the slab"}, "along_the_path": {"before": {"eV_against_the_top_on_the_structures_mesh": -1.66, "parting_Al1–C2_Å": 1.97, "forming_C2–H6_Å": 3.05, "bonded": "Al to 3 Al; H to 1 Al and 1 Sc"}, "top": {"eV_against_the_top_on_the_structures_mesh": 0.0, "parting_Al1–C2_Å": 2.16, "forming_C2–H6_Å": 1.54, "bonded": "Al to 3 Al and 1 Sc"}, "after": {"eV_against_the_top_on_the_structures_mesh": -1.72, "parting_Al1–C2_Å": 3.76, "forming_C2–H6_Å": 1.1, "bonded": "Al to 3 Al"}}, "at_the_top": {"bonds_to_the_slab_Å": {"Al1–Al(s)": [2.53, 2.53, 2.67], "Al1–Sc(s)": [3.4]}, "own_bonds_Å": {"Al1–C2": 2.16, "C2–H3": 1.1, "C2–H4": 1.1, "C2–H5": 1.1, "Al1–H6": 1.72}, "bader_charge_e": "not given, as its basins were doubtful", "work_function_eV": {"clean": 4.43, "with_it": 3.91}, "d_band_centre_of_the_bonded_atoms_when_clean_eV": 1.95, "largest_move_of_a_slab_atom_Å": 0.4, "wavenumbers_cm-1": "1350i 53 75 109 173 203 218 274 445 709 772 1127 1347 1395 1568 2919 3002 3033", "structure_Å": "Al1 0.00 0.00 1.44; C2 0.07 -1.05 3.32; H3 0.07 -2.13 3.57; H4 0.99 -0.61 3.75; H5 -0.84 -0.62 3.76; H6 0.14 -1.65 1.90; Sc(s) -0.02 3.02 -0.12; Al(s) -0.03 -2.17 -0.11; Al(s) -1.82 0.71 -0.17; Al(s) 1.79 0.73 -0.19"}}, "run_times": ["a search for a fragment's poses with the learned potential PET-MAD (69 atoms): 233 s on 16 vCPUs (AMD EPYC).", "a search for a step's saddles with the learned potential PET-MAD (70 atoms): 2,768 s on 16 vCPUs (AMD EPYC).", "rev-vdW-DF2 search for a saddle and its ends in our DFT code, with the learned potential PET-MAD choosing the steps, 2 runs (70 atoms): 489 to 640 s each on 16 vCPUs (AMD EPYC).", "rev-vdW-DF2 relaxation of a slab in our DFT code (64 atoms): 17 s on 16 vCPUs (AMD EPYC).", "rev-vdW-DF2 single point on a slab in our DFT code, with a search for lower electronic states, 3 runs (64 to 70 atoms): 16 to 224 s each on 16 vCPUs (AMD EPYC).", "r²SCAN+rVV10 single point on a slab in our DFT code, with a search for lower electronic states, 2 runs (64 to 70 atoms): 87 to 111 s each on 16 vCPUs (AMD EPYC).", "optB88-vdW single point on a slab in our DFT code, with a search for lower electronic states, 2 runs (64 to 70 atoms): 23 to 43 s each on 16 vCPUs (AMD EPYC).", "RPBE single point on a slab in our DFT code, with a search for lower electronic states, 2 runs (64 to 70 atoms): 19 to 29 s each on 16 vCPUs (AMD EPYC).", "searches for saddles and their ends with a learned potential, and not DFT (70 atoms): 23 s on one shared H100.", "rev-vdW-DF2 force constants of an adsorbate by finite differences in our DFT code (70 atoms): 656 s on 16 vCPUs (Intel Xeon)."]}